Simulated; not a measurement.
{"formula": "Na3PS4", "space_group": "P-42_1c", "property": "relaxed structure and ground state", "method": {"name": "vdW-DF3-opt2", "program": "VASP 6.6.1", "in_general": "The crystal is relaxed with density functional theory in VASP, a plane-wave PAW code, using vdW-DF3-opt2, a nonlocal van der Waals functional, with spin. DFT starts from a learned potential's guess (PET-MAD or PET-OMat) where that lies near the starting structure, and from the starting structure too where the guess goes far. A few collinear magnetic orders are tried wherever a moment survives, and the relaxation keeps the starting symmetry unless such an order lowers it. All this is at 0 K, for perfectly ordered crystals, without zero-point energy, spin–orbit coupling or a Hubbard U. VASP gives the energies, forces and stresses, and our own optimiser moves the atoms and the cell, with the stress corrected for the finite cutoff."}, "structure": {"cell": {"a": 6.889, "c": 7.031}, "sites": [["Na", "2a", 0, 0, 0], ["Na", "4d", 0, 0.5, 0.0748], ["P", "2b", 0, 0, 0.5], ["S", "8e", 0.1548, 0.1924, 0.3315]], "relaxed_in": "vdW-DF3-opt2", "starting_structure": "a measured one from the Crystallography Open Database", "before_relaxation": {"space_group": "P-42_1c", "cell": {"a": 6.959, "c": 7.083}, "sites": [["Na", "2a", 0, 0, 0], ["Na", "4d", 0, 0.5, 0.0719], ["P", "2b", 0, 0, 0.5], ["S", "8e", 0.1545, 0.1859, 0.3339]]}}, "values": {"volume_Å3_per_atom": 20.86, "density_g_per_cm3": 2.27, "formation_energy_eV_per_atom": -0.938, "band_gap_eV": 2.08, "least_direct_gap_eV": 2.08, "magnetic_order": "none"}, "measured": ["Measured at 300 K: a = 6.959 Å and c = 7.083 Å (Nishimura et al., Journal of Materials Chemistry A, 2017; COD 7229732). The relaxed volume is 2.7% smaller. In the measured cell, the relaxed fractional coordinates put every atom within 0.05 Å of its measured place."], "notes_on_the_results": {"notes": ["Relaxed Na₃PS₄: space group P-42_1c, 16 atoms in the primitive cell, 20.86 Å³ per atom, 2.27 g/cm³", "Neighbours: Na1 has 8 S (4 at 2.89 and 4 at 3.40 Å) [NaS₈ triangular dodecahedron]. Na2 has 6 S (2 at 2.80, 2 at 2.92 and 2 at 2.98 Å). P has 4 S at 2.07 Å. S has 1 P at 2.07 Å and 5 Na (4 at 2.80 to 2.98 and 1 at 3.40 Å). The shortest Na–Na distance is 3.48 Å and Na–P 3.48 Å.", "Formation energy: −0.938 eV per atom, from bcc Na (space group Im-3m), black P (space group Cmce; measured enthalpies usually start from red P or else from white P, which lies higher) and orthorhombic S₈ (space group Fddd).", "Magnetism: no moments survive from a start with parallel spins.", "Band gap (vdW-DF3-opt2): 2.08 eV, direct, at Γ."]}, "run_times": {"this_calculation": ["VASP, vdW-DF3-opt2 single point, 2 runs (16 atoms): 28 s (3×3×3 k-mesh, spin-polarised, light settings) and 32 s (54 k-points) on 32 vCPUs (Intel Xeon).", "The learned potential PET-OMat, finite-difference Hessian to precondition DFT's relaxation (16 atoms): 10 s on 4 vCPUs (AMD EPYC).", "VASP, vdW-DF3-opt2 relaxation (16 atoms, 3×3×3 k-mesh, 4 steps): 81 s on 32 vCPUs (AMD EPYC).", "VASP, vdW-DF3-opt2 single point with band energies (16 atoms, 36 k-points, bands at 45 k-points): 1.9 min on 32 vCPUs (AMD EPYC).", "Together these used 2.3 vCPU-hours."]}}